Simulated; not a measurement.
{"formula": "BaSnO3", "space_group": "Pm-3m", "property": "the elastic constants, and the bulk, shear and Young's moduli", "method": {"name": "small strains, starting from the crystal as relaxed in vdW-DF-cx", "program": "VASP 6.6.1", "run_in": "vdW-DF-cx", "as_run": ["VASP strained the relaxed crystal, in vdW-DF-cx."], "in_general": "The cell is strained slightly along each independent direction, its atoms are relaxed, and the elastic constants are read from the stresses, in the ground state's own method and magnetic order. The moduli are Hill's means for a dense polycrystal at 0 K. They say how a perfect crystal gives at first, and nothing of when it yields or breaks. Our DFT code, VASP or ABINIT gives the forces and stresses, and our own scripts fit the constants to them. Outside our DFT code they also relax the atoms, and they correct VASP's stress for its cutoff."}, "notes": ["VASP strained the relaxed crystal, in vdW-DF-cx."], "structure": {"cell": {"a": 4.128}, "sites": [["Ba", "1a", 0, 0, 0], ["Sn", "1b", 0.5, 0.5, 0.5], ["O", "3c", 0, 0.5, 0.5]], "relaxed_in": "vdW-DF-cx", "starting_structure": "a measured one from the Crystallography Open Database"}, "values": {"bulk_modulus_in_GPa": 150, "shear_modulus_in_GPa": 98, "Young's_modulus_in_GPa": 242}, "notes_on_the_results": {"notes": ["Elastic constants in GPa (atoms relaxed under strains of about 1%): C₁₁ = 285, C₁₂ = 83.0, C₄₄ = 96.4.", "A polycrystal, by Hill's mean: bulk modulus 150 GPa, shear modulus 98.2 GPa, Young's modulus 242 GPa, Poisson's ratio 0.23."]}, "run_times": {"this_calculation": ["The learned potential PET-OMat, finite-difference Hessian to precondition DFT's relaxation, 2 runs (5 atoms): 1 s each on 4 vCPUs (AMD EPYC).", "VASP, vdW-DF-cx relaxation in a fixed cell for the elastic constants, 2 runs (5 atoms, 686 k-points, 1 step): 52 to 64 s each on 16 vCPUs (AMD EPYC).", "Together these used 31 vCPU-minutes."]}}